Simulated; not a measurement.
{"formula": "Li3YTe3", "space_group": "R-3", "property": "spin–orbit splittings at the band edges", "method": {"name": "r²SCAN with spin–orbit coupling", "program": "dft", "known_error": "In our tests on 11 semiconductors with no atom heavier than tellurium, r²SCAN's split-off energies were typically 5% under the measured ones (in Carrier and Wei, arXiv:cond-mat/0403409), while its gaps are usually too narrow, and its spin splittings have had only one test against measurement (Sakano et al., arXiv:1205.3005)."}, "notes": ["The bands, and so the gap, were made self-consistent with spin–orbit coupling, with no atom moved.", "The crystal has an inversion, which with time reversal keeps every level twofold, so no band's spins are split.", "Coordinates of k are in the reciprocal axes of the conventional cell.", "The remaining notes are on the crystal's structure and ground state.", "The gap in r²SCAN+rVV10 is typically 20 to 30% too narrow, by our tests.", "With spin–orbit coupling a gap in r²SCAN+rVV10 is usually too narrow, so it needn't be nearer the real one than the gap without."], "structure": {"cell": {"a": 7.836, "c": 21.623}, "sites": [["Li", "18f", 0.007, 0.3145, 0.1218], ["Y", "6c", 0, 0, 0.3344], ["Te", "18f", 0.0039, 0.3559, 0.9187]], "relaxed_in": "r²SCAN+rVV10", "starting_structure": "a calculated one from the Alexandria database"}, "values": {"r²SCAN_gap_without_the_coupling_eV": 2.15, "r²SCAN_gap_with_the_coupling_eV": 1.93, "valence_top_at": "Γ", "conduction_bottom_at": "zone-boundary point k = (0.5, 0, 0.5)", "valence_spin_splitting_meV": 0, "valence_spin_splitting_coefficient_α_eV_Å": 0, "conduction_spin_splitting_meV": 0, "conduction_spin_splitting_coefficient_α_eV_Å": 0}, "ground_state": {"method": "r²SCAN+rVV10", "program": "dft", "energy_above_hull_meV_per_atom": 33, "magnetic_order": "none"}, "notes_on_the_results": {"notes": ["Without the coupling, the valence edge at Γ has three levels within 170 meV. With it, the second pair of levels there lies 125 meV lower than the first, and the third 809 meV lower. The closest fit to one threefold level has a split-off energy of 734 meV. That doesn't count as a value, since without the coupling another level lies 572 meV lower, and the coupling here may be strong enough to mingle the two.", "Without the coupling, the conduction edge isn't a threefold level that lies clear of the other bands, so it gets no split-off energy."]}, "run_times": {"this_property": ["r²SCAN single point, 2 runs (14 atoms): 10 s (3×3×3 k-mesh) and 23 s (100 k-points) on 4 vCPUs (Intel Xeon).", "r²SCAN single point with band energies, 2 runs (14 atoms, 3×3×3 k-mesh): 10 s (bands at 53 k-points) and 14 s (bands at 56 k-points) on 16 vCPUs (Intel Xeon).", "r²SCAN single point with band energies (14 atoms, 3×3×3 k-mesh, bands at 21 k-points): 22 s on 4 vCPUs (Intel Xeon).", "r²SCAN+SOC single point with band energies (14 atoms, 3×3×3 k-mesh, with a search for the band edges over many further k-points): 9 s on 16 vCPUs (Intel Xeon).", "Together these used 12 vCPU-minutes."]}}